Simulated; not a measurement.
{"formula": "K3Fe(CN)6", "space_group": "P2_1/c", "property": "phonon spectrum", "method": {"name": "harmonic phonons by finite displacements in r²SCAN", "program": "Our DFT code for the forces and phonopy 4.13 for the interpolation, with our own scripts for the force constants and sums", "known_error": "In our tests of r²SCAN, 11 of 136 crystals with a measured structure had an imaginary mode, and in 7 crystals whose lowest mode was at 20i to 73i cm⁻¹, VASP's lay within 9 cm⁻¹ of it."}, "notes": ["The LO–TO splitting is from Born charges and ε∞ found by perturbation theory in our DFT code with PBEsol+U, on the crystal as relaxed in PBEsol+U, with a U of 3.5 eV on Fe, so the longitudinal modes and the highest frequency are less sure than the rest.", "The zone's boundary is listed only where a wave doubles the cell.", "A negative frequency is an imaginary one.", "Wavevectors q are in the reciprocal axes of the conventional cell.", "The remaining notes are on the crystal's structure and ground state.", "r²SCAN can choose the wrong magnetic order, or give one to a crystal that really has none."], "caution": "Some of these results are doubtful; see the notes after them.", "structure": {"cell": {"a": 7.063, "b": 10.373, "c": 8.297, "beta": 106.69}, "sites": [["K", "2a", 0, 0, 0], ["K", "4e", 0.4982, 0.2307, 0.8791], ["Fe", "2c", 0, 0, 0.5], ["C", "4e", 0.1209, 0.1665, 0.5342], ["C", "4e", 0.1875, 0.5511, 0.2065], ["C", "4e", 0.185, 0.5578, 0.8858], ["N", "4e", 0.2006, 0.234, 0.0561], ["N", "4e", 0.2984, 0.5814, 0.3341], ["N", "4e", 0.2956, 0.5921, 0.8141]], "relaxed_in": "r²SCAN", "starting_structure": "a measured one from the Crystallography Open Database"}, "values": {"has_imaginary_modes": null, "highest_frequency_cm-1": 2182, "optical_frequencies_at_gamma_cm-1": [40, 44, 50, 51, 55, 60, 70, 75, 76, 86, 88, 88, 92, 95, 99, 102, 104, 109, 110, 113, 117, 118, 124, 124, 126, 126, 129, 130, 139, 142, 143, 145, 153, 153, 155, 157, 159, 162, 164, 167, 170, 180, 185, 203, 210, 327, 328, 337, 338, 349, 349, 386, 387, 398, 398, 399, 400, 401, 402, 404, 404, 412, 412, 432, 432, 439, 440, 457, 459, 476, 477, 485, 486, 488, 489, 491, 492, 570, 570, 580, 580, 2154, 2154, 2155, 2156, 2157, 2157, 2160, 2163, 2163, 2165, 2182, 2182], "frequencies_at_zone_boundary_cm-1": {"q = (1/2, 0, 0)": [-11, 44, 48, 49, 51, 53, 56, 58, 59, 66, 67, 73, 76, 85, 87, 89, 93, 94, 97, 99, 102, 108, 113, 113, 114, 114, 118, 124, 126, 133, 139, 140, 145, 148, 150, 151, 155, 162, 163, 163, 165, 167, 169, 174, 178, 203, 205, 208, 327, 327, 335, 336, 349, 350, 386, 387, 399, 399, 399, 399, 401, 402, 405, 405, 412, 413, 433, 435, 440, 440, 458, 459, 476, 476, 486, 486, 489, 489, 491, 492, 570, 570, 580, 580, 2154, 2155, 2156, 2156, 2158, 2159, 2162, 2162, 2163, 2165, 2182, 2182], "q = (0, 1/2, 0)": [28, 28, 29, 29, 45, 45, 56, 56, 70, 70, 81, 81, 85, 85, 88, 88, 96, 96, 102, 102, 108, 108, 114, 114, 117, 117, 129, 129, 134, 134, 141, 141, 145, 145, 149, 149, 153, 153, 158, 158, 161, 161, 170, 170, 193, 193, 199, 199, 327, 327, 337, 337, 349, 349, 387, 387, 398, 398, 400, 400, 402, 402, 405, 405, 413, 413, 433, 433, 441, 441, 458, 458, 476, 476, 486, 486, 489, 489, 491, 491, 570, 570, 580, 580, 2154, 2154, 2157, 2157, 2158, 2158, 2162, 2162, 2164, 2164, 2182, 2182], "q = (1/2, 0, 1/2)": [30, 30, 48, 48, 52, 52, 57, 57, 65, 65, 67, 67, 81, 81, 91, 91, 97, 97, 102, 102, 106, 106, 112, 112, 122, 122, 123, 123, 129, 129, 135, 135, 143, 143, 149, 149, 151, 151, 161, 161, 168, 168, 172, 172, 185, 185, 206, 206, 328, 328, 336, 336, 350, 350, 386, 386, 398, 398, 399, 399, 402, 402, 404, 404, 413, 413, 433, 433, 440, 440, 459, 459, 476, 476, 485, 485, 489, 489, 491, 491, 570, 570, 580, 580, 2155, 2155, 2156, 2156, 2158, 2158, 2162, 2162, 2166, 2166, 2182, 2182], "q = (0, 0, 1/2)": [32, 32, 45, 45, 46, 46, 68, 68, 71, 71, 76, 76, 86, 86, 88, 88, 91, 91, 93, 93, 107, 107, 114, 114, 124, 124, 128, 128, 132, 132, 139, 139, 140, 140, 144, 144, 147, 147, 162, 162, 165, 165, 180, 180, 185, 185, 206, 206, 327, 327, 337, 337, 351, 351, 387, 387, 398, 398, 399, 399, 403, 403, 404, 404, 412, 412, 432, 432, 441, 441, 458, 458, 476, 476, 486, 486, 489, 489, 491, 491, 570, 570, 580, 580, 2155, 2155, 2156, 2156, 2158, 2158, 2161, 2161, 2164, 2164, 2182, 2182], "q = (1/2, 1/2, 0)": [37, 37, 49, 49, 53, 53, 55, 55, 59, 59, 66, 66, 79, 79, 91, 91, 96, 96, 103, 103, 107, 107, 109, 109, 115, 115, 120, 120, 130, 130, 138, 138, 149, 149, 152, 152, 159, 159, 163, 163, 166, 166, 167, 167, 194, 194, 200, 200, 327, 327, 335, 335, 349, 349, 386, 386, 399, 399, 400, 400, 402, 402, 405, 405, 413, 413, 434, 434, 440, 440, 459, 459, 475, 475, 486, 486, 489, 489, 492, 492, 570, 570, 580, 580, 2155, 2155, 2156, 2156, 2158, 2158, 2162, 2162, 2164, 2164, 2182, 2182], "q = (1/2, 1/2, 1/2)": [38, 38, 48, 48, 50, 50, 61, 61, 67, 67, 69, 69, 84, 84, 85, 85, 90, 90, 94, 94, 111, 111, 112, 112, 122, 122, 125, 125, 133, 133, 138, 138, 139, 139, 147, 147, 156, 156, 158, 158, 170, 170, 171, 171, 194, 194, 195, 195, 328, 328, 336, 336, 350, 350, 386, 386, 398, 398, 399, 399, 402, 402, 405, 405, 413, 413, 433, 433, 440, 440, 459, 459, 476, 476, 486, 486, 489, 489, 491, 491, 570, 570, 580, 580, 2155, 2155, 2156, 2156, 2159, 2159, 2161, 2161, 2166, 2166, 2182, 2182], "q = (0, 1/2, 1/2)": [42, 42, 48, 48, 52, 52, 57, 57, 70, 70, 77, 77, 80, 80, 89, 89, 97, 97, 103, 103, 104, 104, 113, 113, 123, 123, 125, 125, 129, 129, 136, 136, 140, 140, 144, 144, 155, 155, 157, 157, 162, 162, 182, 182, 194, 194, 198, 198, 327, 327, 336, 336, 350, 350, 387, 387, 399, 399, 399, 399, 403, 403, 405, 405, 412, 412, 432, 432, 442, 442, 458, 458, 476, 476, 486, 486, 489, 489, 491, 491, 570, 570, 580, 580, 2154, 2154, 2156, 2156, 2159, 2159, 2160, 2160, 2164, 2164, 2182, 2182]}, "dispersion_cm-1": {"(ζ, 0, 0)": {"ζ = 0": [0, 0, 0, 40, 44, 50, 51, 56, 62, 70, 75, 76, 86, 88, 88, 95, 95, "…", 2163, 2163, 2165, 2182, 2182], "ζ = 1/4*": [7, 29, 39, 41, 49, 51, 53, 57, 58, 67, 74, 77, 82, 83, 86, "…", 2163, 2163, 2165, 2182, 2182], "ζ = 1/2": [-11, 44, 48, 49, 51, 53, 56, 58, 59, 66, 67, 73, 76, 85, 87, "…", 2162, 2162, 2163, 2165, 2182, 2182]}, "(0, ζ, 0)": {"ζ = 0": [0, 0, 0, 44, 45, 50, 55, 57, 60, 75, 75, 76, 86, 88, 89, 92, 95, "…", 2163, 2163, 2165, 2182, 2182], "ζ = 1/4*": [9, 15, 30, 40, 42, 48, 52, 60, 68, 73, 74, 78, 81, 89, 89, "…", 2163, 2163, 2165, 2182, 2182], "ζ = 1/2": [28, 28, 29, 29, 45, 45, 56, 56, 70, 70, 81, 81, 85, 85, 88, 88, 96, 96, 102, 102, 108, 108, 114, 114, 117, 117, 129, 129, 134, 134, "…", 2157, 2157, 2158, 2158, 2162, 2162, 2164, 2164, 2182, 2182]}, "(0, 0, ζ)": {"ζ = 0": [0, 0, 0, 40, 44, 50, 51, 55, 60, 70, 75, 76, 86, 88, 88, 94, 95, 99, "…", 2163, 2163, 2165, 2182, 2182], "ζ = 1/4*": [18, 24, 39, 43, 48, 50, 55, 61, 64, 70, 76, 77, 82, 82, 86, "…", 2163, 2163, 2165, 2182, 2182], "ζ = 1/2": [32, 32, 45, 45, 46, 46, 68, 68, 71, 71, 76, 76, 86, 86, 88, 88, 91, 91, 93, 93, 107, 107, 114, 114, 124, 124, 128, 128, 132, 132, "…", 2156, 2156, 2158, 2158, 2161, 2161, 2164, 2164, 2182, 2182]}}, "density_of_states": {"bin_width_cm-1": 200, "percent_of_modes": [48, 14, 25, 0, 0, 0, 0, 0, 0, 0, 12], "percent_imaginary": "<0.1"}, "mean_frequency_cm-1": null, "zero_point_energy_meV_per_atom": null, "vibrational_entropy_J_per_K_mol_atoms": null, "isochoric_heat_capacity_J_per_K_mol_atoms": null}, "ground_state": {"method": "r²SCAN", "program": "our DFT code", "energy_above_hull_meV_per_atom": 118, "magnetic_order": "ferromagnetic", "kind_of_order_is_decided_in_this_method": false}, "notes_on_the_results": {"notes": ["The force constants are from frozen waves at 8 distinct wavevectors, on a superlattice that is at least 14 Å across. One more wave was calculated, where the interpolation was imaginary.", "It isn't settled whether any mode is imaginary. The lowest calculated mode is 11i cm⁻¹ at q = (1/2, 0, 0). That mode's stiffness is within the calculation's noise of zero. It has 46% of its kinetic energy on K, 26% on N, 17% on C and 11% on Fe, and moves the atoms mostly along b.", "The optical frequencies at Γ are without the shift of the longitudinal modes, which takes none above the highest.", "The sums over the modes don't count as values, since they need every mode to be real, which is in doubt. With every imaginary mode taken as a real one of the same size, the sums over the zone give a mean frequency of 491 cm⁻¹, a zero-point energy of 91.3 meV per atom, and at 298 K an entropy of 25.4 and a heat capacity of 18.7 J/(K·mol of atoms). The lowest gap in the spectrum runs from 218 to 327 cm⁻¹.", "The forces are those of its calculated ferromagnetic order at 0 K.", "The dispersion's lines are in the reciprocal axes of the conventional cell, and run from Γ up to the wave that doubles the primitive cell. A point with * is interpolated, which is least sure for the lowest branches, and can make a real mode imaginary. At ζ = 0 the longitudinal modes have their shift for that direction. Here the interpolation may well make the lowest modes too soft. Only the lowest and the highest modes are listed, and … stands for the rest.", "The remaining notes are on the crystal's structure and ground state.", "The magnetic order is undecided, since the lowest states are too close to rank with confidence.", "Without a U, the gap in r²SCAN of a compound with moments on an open d shell can be several times too narrow."]}, "run_times": {"this_property": ["Our DFT code, r²SCAN single point, 228 runs (spin-polarised): from 50 s (32 atoms, 96 k-points) to 11 min (160 atoms, 20 k-points) on 16 vCPUs (AMD EPYC), summing to 12 h.", "Our DFT code, r²SCAN single point, 24 runs (160 atoms, 20 k-points, spin-polarised): 4.5 to 7.8 min each on 32 vCPUs (AMD EPYC), summing to 2.5 h.", "Our DFT code, PBEsol+U single point, 2 runs (32 atoms, 20 k-points, spin-polarised): 30 to 34 s each on 4 vCPUs (AMD EPYC).", "Our DFT code, PBEsol+U single point (32 atoms, 72 k-points, spin-polarised): 22 s on 16 vCPUs (AMD EPYC).", "Our DFT code, PBEsol+U search for the lowest filling of the orbitals (32 atoms, 6 k-points, spin-polarised, light settings): 2.6 min on 4 vCPUs (AMD EPYC).", "Our DFT code, PBEsol+U relaxation (32 atoms, 20 k-points, spin-polarised, 6 steps): 29 s on 16 vCPUs (AMD EPYC).", "Our DFT code, PBEsol+U single point with band energies, 2 runs (32 atoms, 72 k-points, spin-polarised): 37 s (bands at 36 k-points) and 51 s (bands at 71 k-points) on 16 vCPUs (AMD EPYC).", "Our DFT code, PBEsol+U DFPT permittivity and Born charges with their ground state (32 atoms, 36 k-points, further k-points of its own for the field's response, spin-polarised): 4.2 min on 16 vCPUs (AMD EPYC).", "phonopy, phonon spectrum and thermal properties from given force constants (32 atoms): 8 s on 4 vCPUs (AMD EPYC).", "phonopy, phonon density of states from given force constants (32 atoms): 3 s on 4 vCPUs (AMD EPYC).", "phonopy, phonon dispersion from given force constants (32 atoms): 2 s on 4 vCPUs (AMD EPYC).", "Together these used 277 vCPU-hours."]}}